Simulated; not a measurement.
{"formula": "PbAl2Cl8", "space_group": "C2/c", "property": "refractive index and optical absorption", "method": {"name": "r²SCAN+rVV10 by independent particles, moved to HSE06's gap, without excitons, local fields, phonons or spin–orbit coupling", "program": "dft", "known_error": "In our tests on 54 crystals with direct gaps over 1.2 eV, it missed the refractive index measured below the gap by 3% on average, while Abbe numbers were about a quarter too high, and absorption near the edge was often only half the measured."}, "notes": ["Local fields would lower the index and the absorption most for light polarised perpendicular to its chains. If p, d or f levels of Pb form a band edge, spin–orbit coupling mixes them, which can brighten a weak or forbidden transition, though not one that parity forbids, and can shrink the spread between polarisations.", "The onsets share the error of HSE06's gap. In our tests on ten halides of Tl or Pb, HSE06 without spin–orbit coupling missed the measured gap by 0.3 eV on average, either way.", "In our tests on five halides of Tl or Pb, HSE06's gap with the coupling was 0.4 to 1.0 eV narrower than the measured one.", "Coordinates of k are in the reciprocal axes of the conventional cell.", "The remaining notes are on the crystal's structure and ground state.", "Without spin–orbit coupling, the gap in r²SCAN+rVV10 of a halide of Tl or Pb is typically about 10% too narrow.", "With spin–orbit coupling a gap in r²SCAN+rVV10 is usually too narrow, so it needn't be nearer the real one than the gap without."], "caution": "Some of these results are doubtful; see the notes after them.", "structure": {"cell": {"a": 16.411, "b": 8.975, "c": 11.045, "beta": 132.28}, "sites": [["Pb", "4e", 0, 0.0351, 0.25], ["Al", "8f", 0.0983, 0.2678, 0.0532], ["Cl", "8f", 0.0676, 0.1732, 0.6205], ["Cl", "8f", 0.1499, 0.2552, 0.2913], ["Cl", "8f", 0.111, 0.4821, -0.0073], ["Cl", "8f", 0.1933, 0.1063, 0.0454]], "relaxed_in": "r²SCAN+rVV10", "starting_structure": "a calculated one from the Alexandria database"}, "values": {"refractive_index_at_long_wavelengths": 1.77, "electronic_permittivity": 3.14, "refractive_index_at_589_nm": 1.8, "refractive_index_at_589_nm_by_polarisation": {"perpendicular to the ab plane": 1.79, "along a": 1.81, "along b": 1.81}, "birefringence_at_long_wavelengths": 0.017, "birefringence_at_589_nm": 0.018, "abbe_number": 34, "onset_of_direct_absorption_at_1_per_μm_eV": 5.39, "onset_above_band_gap_eV": 0.06, "onset_of_direct_absorption_at_10_per_μm_eV": 5.73, "direct_absorption_at_589_nm_per_μm": 0, "efficiency_of_an_ideal_solar_cell_0.5_μm_thick_by_direct_absorption_percent": 0.0}, "ground_state": {"method": "r²SCAN+rVV10", "program": "dft", "energy_above_hull_meV_per_atom": 20, "magnetic_order": "none"}, "notes_on_the_results": {"notes": ["Every transition is moved up by 0.73 eV, which makes the least direct gap 5.34 eV, as in HSE06. That is also its band gap, to within 0.02 eV.", "The transition across r²SCAN+rVV10's least direct gap, at a point near k = (1.02, 0, −0.24), is weak: its Kane energy 2|p|²/m is 0.21 eV, as a mean over polarisations. The first transition at that point whose mean Kane energy is 1 eV or more lies 0.69 eV higher.", "Some polarisation reaches 1 per μm at 5.35 eV, and at 5.56 eV all of them do, a spread of 0.21 eV. The first polarisation lies along c and the last perpendicular to the bc plane, 89° apart.", "Up to 12 eV, the mean ε₂, smoothed by 0.1 eV, has peaks of 4.2 at 6.5 eV and 4.6 at 10.9 eV.", "Spin–orbit coupling, which is left out, narrows the least direct gap by 0.82 eV, and may move the onsets by as much.", "The remaining notes are on the crystal's structure and ground state.", "The crystal's relaxation moved far from the starting structure.", "Started from a learned potential's guess instead, DFT relaxes the crystal into another form, with space group C2/c and 28.29 Å³ per atom, which is 16 meV per atom lower.", "The crystal lies 20 meV per atom above another structure of this formula, one built by analogy with a form of SrAl₂Cl₈, in space group P2/c."]}, "run_times": {"this_property": ["HSE06 single point with band energies (22 atoms, 16 k-points, bands at 5 k-points): 31 s on 32 vCPUs (Intel Xeon).", "r²SCAN+rVV10 single point with independent-particle optics (22 atoms, 32 k-points, 16-point k-mesh for the optics, 184 bands, k·p interpolation between the k-points): 37 s on 16 vCPUs (AMD EPYC).", "r²SCAN+rVV10 single point with independent-particle optics (22 atoms, 32 k-points, 1 k-point for the optics, 60 empty bands): 17 s on 16 vCPUs (AMD EPYC).", "Together these used 31 vCPU-minutes."]}}